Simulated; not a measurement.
{"material": "amorphous In₂₀Ge₁₇Te₆₃", "nominal_atomic_percent": {"Ge": 17.0, "In": 20.0, "Te": 63.0}, "how_its_cells_were_made": "A learned potential (a NEP) cooled 6 melts of about 100 atoms (starting temperature 1200 K) at 0.7 K/ps, under 0.3 GPa, and another, PET-MAD, annealed them. VASP, in r²SCAN+rVV10 without spin, then relaxed each glass's atoms and volume at 0 K. The melts were cooled under a load, which was chosen to bring six trial glasses near their measured densities. So fast a quench leaves more disorder than a real glass has, and the composition may really crystallise or unmix.", "cell": "Number 5 of 6. One cell's values scatter about the glass's.", "atoms_in_the_cell": {"Ge": 17, "In": 20, "Te": 63}, "structure": {"method": "A learned potential's quench, last relaxed in r²SCAN+rVV10 by our DFT code.", "cubic_cell_side_angstrom": 15.019, "positions_angstrom": {"Ge": [[1.0, 2.96, 3.79], [3.33, 0.59, 13.63], [6.72, 14.7, 6.54], [3.39, 1.94, 0.67], [11.6, 8.3, 0.45], [5.26, 6.3, 11.71], [0.29, 5.1, 6.78], [6.93, 9.07, 0.84], [6.02, 14.71, 8.96], [12.41, 14.05, 3.59], [8.29, 7.63, 4.82], [11.33, 8.14, 2.96], [4.04, 11.92, 7.6], [2.66, 4.29, 6.75], [1.05, 2.24, 1.43], [12.43, 14.22, 7.38], [10.98, 12.2, 14.72]], "In": [[14.77, 11.35, 0.05], [11.93, 5.6, 8.96], [3.94, 1.23, 5.02], [2.35, 5.68, 0.02], [3.74, 10.23, 2.46], [12.53, 14.95, 10.98], [8.64, 5.55, 1.41], [0.76, 12.03, 9.28], [5.62, 3.31, 9.15], [9.43, 6.77, 12.08], [7.28, 2.11, 12.24], [0.09, 8.75, 2.44], [6.59, 8.26, 8.77], [4.88, 11.57, 10.87], [2.56, 8.69, 7.26], [0.01, 3.18, 12.36], [10.01, 10.69, 6.5], [11.05, 8.97, 9.45], [5.9, 13.02, 0.19], [9.67, 1.93, 3.38]], "Te": [[14.26, 4.76, 4.41], [10.45, 5.78, 3.67], [7.36, 5.45, 8.3], [6.31, 11.41, 2.52], [7.86, 2.79, 1.19], [3.33, 4.13, 4.22], [14.8, 14.98, 1.33], [4.7, 13.41, 5.43], [9.08, 13.66, 5.98], [6.55, 7.02, 2.68], [12.37, 0.86, 0.36], [7.91, 1.54, 9.5], [1.52, 11.36, 6.63], [4.87, 3.62, 11.87], [10.85, 5.94, 14.6], [9.5, 2.64, 13.89], [14.93, 4.19, 0.06], [8.48, 9.16, 10.66], [13.34, 8.46, 4.53], [5.74, 14.77, 12.72], [10.07, 2.55, 6.14], [9.43, 9.81, 3.58], [9.58, 14.06, 3.29], [14.03, 3.73, 8.63], [8.4, 12.99, 12.03], [14.56, 14.67, 8.91], [12.42, 11.65, 1.83], [0.97, 5.24, 10.72], [12.51, 1.34, 5.81], [1.11, 0.78, 5.15], [11.98, 2.94, 2.13], [7.05, 6.52, 13.74], [12.51, 11.27, 9.91], [2.6, 6.89, 12.53], [12.69, 12.2, 5.72], [2.96, 13.33, 0.01], [7.14, 12.28, 9.29], [12.29, 2.65, 11.65], [3.15, 13.5, 9.78], [10.08, 9.86, 14.02], [6.7, 1.99, 5.33], [12.93, 13.23, 13.27], [14.84, 9.9, 10.8], [6.22, 10.84, 13.27], [12.35, 7.19, 11.27], [10.8, 7.45, 7.13], [1.65, 11.79, 13.03], [4.01, 9.07, 9.82], [8.92, 13.82, 14.79], [10.55, 13.98, 9.2], [2.41, 7.27, 2.39], [1.18, 0.66, 12.16], [14.14, 8.46, 14.76], [4.6, 4.2, 0.65], [3.36, 2.07, 7.98], [4.01, 6.1, 7.93], [0.02, 7.57, 7.51], [6.6, 9.66, 6.24], [4.74, 0.34, 2.17], [4.34, 9.22, 14.8], [4.29, 8.56, 4.92], [9.41, 4.62, 10.11], [1.17, 11.41, 2.66]]}}, "density": {"method": "The volume that VASP's r²SCAN+rVV10 gave after the learned potential's quench.", "known_error": "It was about 4% under the measured density in 32 chalcogenide glasses and films.", "g_per_cm3": 5.67}, "thermal_conductivity": {"method": "Calculated by the harmonic theory of Allen and Feldman, in r²SCAN+rVV10 without spin, by our plane-wave PAW DFT code. That relaxed the cell's atoms again at its volume, to 0.003 eV/Å, and found its force constants by perturbation theory, at 300 eV and Γ. They were interpolated to 4×4×4 wavevectors, with the long-ranged forces of the Born charges. A mode's diffusivity sums its couplings to the others by the heat flux, and we gave that sum's delta function a Gaussian's standard deviation of 0.3 meV, which is four spacings of the lower half of the modes. The modes have Bose–Einstein statistics, and the structure is frozen at every temperature. Anharmonicity, the long free paths of sound waves, any electrons' heat and a film's interfaces are left out.", "known_error": "It usually reads low, and it failed its check on changes. For about 35 chalcogenide glasses and films at room temperature, it gave a median of about 0.75 of the measured value, and 0.6 to 1.15 for eight in ten. Most bulk selenides read about 0.7, as did Ge₂Sb₂Te₅, the best-measured film, while one laboratory's films and two Te-rich glasses mostly read high. It followed the changes among bulk Ge–Ga–Se glasses, but among like tellurides it did worse than assuming none. Other temperatures are unchecked, and many such glasses soften or crystallise below 600 K.", "at_300_k_w_per_m_k": 0.142, "along_x_y_and_z_at_300_k_w_per_m_k": [0.147, 0.129, 0.148], "by_temperature_w_per_m_k": {"100 K": 0.133, "150 K": 0.138, "200 K": 0.14, "250 K": 0.141, "300 K": 0.142, "400 K": 0.142, "500 K": 0.142, "600 K": 0.142}}, "dielectric_response": {"method": "Perturbation theory in r²SCAN+rVV10 by our DFT code, on one shifted k-point, with the ions' part from the harmonic modes at Γ. One soft mode can dominate that part in a cell.", "known_error": "These weren't checked against measurements, and defect levels in a quenched cell's gap can inflate them. In 99 chalcogenide cells the electronic constant was a median 6% above that of a method in VASP, and the static one 9%. In this cell, the program warned that the k-points may be too few for this response.", "electronic_dielectric_constant": 14.8, "static_dielectric_constant": 30.1, "mean_born_charges_e": {"Ge": 1.81, "In": 3.13, "Te": -1.48}}, "run_times": ["r²SCAN+rVV10 relaxation, perturbation theory with a field and Allen–Feldman sums in our DFT code (100 atoms): 2,497 s on 16 vCPUs (AMD EPYC)."]}